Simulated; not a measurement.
{"formula": "WO3", "space_group": "P-42_1m", "property": "doping limits", "method": {"name": "r²SCAN supercells of the charged native defects, at one k-point, corrected for their size, and set against HSE06's band edges", "program": "VASP 6.6.1, with our DFT code for the band edges and the permittivity, and pydefect 0.10.1 for the correction", "known_error": "Where two crystals' limits differed by 0.75 eV or more, the one with the lower value had reached the higher measured carrier density in 26 of 26 p-type pairs, mostly against three oxides, and 36 of 47 n-type ones, and in wide gaps the limits can be too hopeful by 0.7 eV or more."}, "notes": ["The limits are from vacancies of W and O; interstitial W and O; the antisites O on W and W on O. Net charges are in brackets, with any spin. With its electrons paired, each is taken at its usual charges, or, if it has none, at growing charges of both signs, up to one that is too great for it, and beyond 4 only as far as its ions' full charges lead. Unpaired electrons are tried where one of those states has a level for them. A listed state needn't be the defect's stable one anywhere in the gap, and at a high charge may include carriers that the host traps beside it. The supercell has 64 atoms, and its images lie 10.7 Å apart. There, at one mean-value k-point, away from Γ, VASP relaxed 35 defect structures with PBEsol, and then, with r²SCAN, each defect's best at each charge that it held. A relaxation stops, often at its first step in the second functional, once it is predicted to gain under 4 meV more in the first or 8 meV in the second, and that gain is counted. One that runs out of steps may have up to 50 meV left. The size correction (after Kumagai and Oba) uses a static permittivity of 11 to 32 by axis.", "A limit is the Fermi level at which the first of these native defects costs nothing, and says nothing of whether a dopant dissolves or is shallow.", "The remaining notes are on the crystal's structure and ground state.", "The gap in r²SCAN is typically 20 to 30% too narrow, by our tests."], "caution": "Some of these results are doubtful; see the notes after them.", "values": {"host_band_gap_eV": 2.48, "p_type_limit_above_valence_band_eV": null, "n_type_limit_below_conduction_band_eV": -1.27, "growth_for_these_limits": "the best for each doping"}, "structure": {"cell": {"a": 7.563, "c": 3.901}, "sites": [["W", "4e", 0.2309, 0.7309, 0.0599], ["O", "4e", 0.2437, 0.7437, 0.5093], ["O", "8f", 0.0057, 0.2509, 0.005]], "relaxed_in": "r²SCAN", "starting_structure": "a calculated one from the Materials Project"}, "ground_state": {"method": "r²SCAN", "program": "our DFT code", "energy_above_hull_meV_per_atom": 0, "magnetic_order": "none"}, "notes_on_the_results": {"notes": ["The perfect crystal gains by a distortion that a defect or a carrier set off in another calculation, so it is probably unstable at 0 K, and these numbers are for the undistorted form.", "Aligned by the mean electrostatic potential, HSE06's valence-band top lies 0.67 eV below r²SCAN's, and its conduction-band bottom 0.28 eV above r²SCAN's, whose gap is 1.52 eV with the supercell's settings. These values leave out spin–orbit coupling, which narrows the ground state's gap by 0.07 eV. HSE06 can make a gap this wide too narrow, and both limits too hopeful. In our tests the limits were up to 0.7 eV too hopeful in main-group oxides and nitrides, and the gaps fell shortest in salts, while those of titanates and a tantalate were about right. The chemical potentials are bounded by the crystal's competing phases, calculated in our DFT code with r²SCAN at 0 K, and by O₂ at 1000 K and 1 bar, with free energies from CODATA and the NIST-JANAF tables. Any lower form of its own formula is ignored.", "p-type limit: not settled, since the whole cell rearranged around W on O (8+) and W on O (9+), which might pin first. The structures that did settle put it at 1.36 eV or more, counted from the valence-band top into the gap. With the Fermi level at that value, interstitial W (6+) costs nothing. This is with chemical potentials, counted from the elements at 0 K, of −5.94 eV for W and −1.10 eV for O, in equilibrium with O₂ gas at 1000 K and 1 bar.", "In that growth, with the Fermi level at the valence-band top, the formation energies, in the order in which the donors would pin it, are −8.14 eV for interstitial W (6+), −2.40 eV for the O vacancy (2+), −5.50 eV for W on O (6+) and 8.42 eV for O on W (+, spin 1/2). Interstitial W (6+) has 6 O at 1.77 to 2.08 Å, and one O atom has moved 1.5 Å towards it.", "n-type limit: −1.27 eV, counted from the conduction-band bottom into the gap, and so inside the band. Only with the Fermi level there would the W vacancy (6−) cost nothing. This is in the growth that favours n-type doping most, with chemical potentials, counted from the elements at 0 K, of −2.80 eV for W and −2.15 eV for O, in equilibrium with solid W₉O₂₆ (structure by analogy). The limit depends on how stable solid W₉O₂₆ really is, for which only a predicted structure was used.", "In that growth, with the Fermi level at the conduction-band bottom, the formation energies, in the order in which the acceptors would pin it, are 7.62 eV for the W vacancy (6−), 2.89 eV for interstitial O (2−), 10.52 eV for O on W (4−), 10.54 eV for O on W (3−, spin 1/2), 3.74 eV for interstitial O (−, spin 1/2) and 11.81 eV for O on W (2−). Around the W vacancy (6−), its 5 nearest O (at first 1.76 to 2.01 Å away) move by 0.2 to 0.5 Å outwards.", "O on W (2+) and O on W (−) are left out, since each doesn't hold that charge here, and takes electrons from the valence band or from distant atoms. W on O (2+), W on O (4+), W on O (7+), O on W (6−), O on W (5−), W on O (2−) and W on O (−) are left out, since each doesn't hold that charge here, and gives electrons to the conduction band or to distant atoms. Whether a defect holds a charge was tested only in PBEsol or r²SCAN, so a state that is left out might be held with the Fermi level between r²SCAN's band edge and HSE06's. The n-type limit lies beyond r²SCAN's own band edge, so such a state could pin the Fermi level sooner. Far inside a band, a charge state that wasn't calculated can form first. So may one that the defect doesn't hold at the band's edge. Such a limit can therefore be too hopeful, by up to about 1 eV.", "Another form of this crystal is 4 meV per atom lower, so this one may be unstable to a distortion that this supercell can't hold."]}, "run_times": {"this_property": ["Our DFT code, r²SCAN single point (16 atoms, 54 k-points): 10 s on 4 vCPUs (AMD EPYC).", "Our DFT code, HSE06 single point with band energies (16 atoms, 54 k-points, bands at 1 k-point): 31 s on 16 vCPUs (AMD EPYC).", "Our DFT code, r²SCAN single point with band energies (16 atoms, 108 k-points, bands at 4 k-points): 14 s on 4 vCPUs (AMD EPYC).", "Our DFT code, r²SCAN DFPT Γ-point phonons, permittivity and Born charges with their ground state (16 atoms, 72 k-points, further k-points of its own for the field's response): 56 s on 16 vCPUs (AMD EPYC).", "pydefect, finite-size charge corrections, 48 runs: 1 to 4 s each on 4 vCPUs, summing to 1.8 min.", "Its runs, timed or not, include those on the perfect crystal, and any on an element, but not those behind its hull of competing phases."]}}